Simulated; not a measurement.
{"formula": "Cs2KScCl6", "space_group": "Fm-3m", "property": "infrared spectrum", "method": {"name": "r²SCAN+rVV10, from the harmonic vibrations at Γ and the Born charges, with the response to a field in r²SCAN", "program": "dft", "known_error": "In our tests of r²SCAN on 200 measured infrared and Raman lines of 41 crystals, half of the frequencies were within 1.6% and nine in ten within 7%, soft ones worst, but no intensity was compared with a measurement."}, "notes": ["By symmetry, the optical modes are A1g + Eg + 2T2g, seen in Raman spectra alone; 4T1u, seen in infrared spectra alone; and T1g + T2u, seen in neither.", "Only a few kinds of bond are examined in naming a mode's motion, so it may also stretch others.", "The lines are at their harmonic, transverse frequencies, and a negative one is imaginary. Stability away from Γ wasn't calculated. Intensities are areas, averaged over directions and for a mole of the formula as it's written. A relative one has the largest as 100, and is null where symmetry forbids the line. Only the main shares of the kinetic energy are given.", "The remaining notes are on the crystal's structure and ground state.", "The gap of a halide in r²SCAN+rVV10 is typically 25 to 35% too narrow, by our tests."], "caution": "Some of these results are doubtful; see the notes after them.", "values": {"infrared_active_lines": 4, "strongest_line_cm-1": null, "as_calculated_for_the_unstable_structure": {"strongest_line_cm-1": 313, "its_intensity_km_per_mol": 1374, "total_intensity_km_per_mol": 1784, "highest_polar_longitudinal_frequency_cm-1": 357, "lines": [{"frequency_cm-1": -24, "symmetry": "T1g", "relative_intensity": null, "raman_active": false, "kinetic_energy": "Cl 100%", "motion": "turns ScCl₆ groups"}, {"frequency_cm-1": 40, "symmetry": "T2g", "relative_intensity": null, "raman_active": true, "kinetic_energy": "Cs 100%"}, {"frequency_cm-1": 48, "symmetry": "T1u", "relative_intensity": 11, "raman_active": false, "kinetic_energy": "Cs 53%, Cl 35%"}, {"frequency_cm-1": 80, "symmetry": "T2u", "relative_intensity": null, "raman_active": false, "kinetic_energy": "Cl 100%", "motion": "bends ScCl₆ groups"}, {"frequency_cm-1": 118, "symmetry": "T1u", "relative_intensity": 18, "raman_active": false, "kinetic_energy": "Cl 53%, K 41%"}, {"frequency_cm-1": 134, "symmetry": "T2g", "relative_intensity": null, "raman_active": true, "kinetic_energy": "Cl 100%", "motion": "bends ScCl₆ groups"}, {"frequency_cm-1": 206, "symmetry": "T1u", "relative_intensity": 0, "raman_active": false, "kinetic_energy": "K 46%, Cl 28%, Sc 26%"}, {"frequency_cm-1": 239, "symmetry": "Eg", "relative_intensity": null, "raman_active": true, "kinetic_energy": "Cl 100%", "motion": "stretches Sc–Cl antisymmetrically"}, {"frequency_cm-1": 304, "symmetry": "A1g", "relative_intensity": null, "raman_active": true, "kinetic_energy": "Cl 100%", "motion": "stretches Sc–Cl symmetrically"}, {"frequency_cm-1": 313, "symmetry": "T1u", "relative_intensity": 100, "raman_active": false, "kinetic_energy": "Sc 53%, Cl 46%", "motion": "stretches Sc–Cl antisymmetrically"}]}}, "structure": {"cell": {"a": 10.805}, "sites": [["Cs", "8c", 0.25, 0.25, 0.25], ["K", "4a", 0, 0, 0], ["Sc", "4b", 0.5, 0.5, 0.5], ["Cl", "24e", 0.2708, 0, 0]], "relaxed_in": "r²SCAN+rVV10", "starting_structure": "a calculated one from the Materials Project"}, "ground_state": {"method": "r²SCAN+rVV10", "program": "dft", "energy_above_hull_meV_per_atom": 0, "magnetic_order": "none"}, "notes_on_the_results": {"notes": ["No line or strength counts as a value, since the structure is unstable.", "The Born charges, as means over directions and each element's atoms, are 1.30 for Cs, 1.28 for K, 3.36 for Sc and −1.21 for Cl. A line's dipole needn't follow from the mean Born charges, since their principal values run from −1.93 to −0.84 for Cl. A flat surface's strongest phonon polariton, at which the permittivity is −1, lies at 345 cm⁻¹.", "An imaginary frequency means that in r²SCAN+rVV10 the crystal would distort along that vibration. Moving the atoms along the vibration at 24i cm⁻¹ would lower the space group to I4/m, R-3 or C2/m, or further, depending on how its components are combined."]}, "run_times": {"this_property": ["r²SCAN+rVV10 finite-difference Γ-point phonons with their ground state (10 atoms, 3×3×3 k-mesh): 17 s on 16 vCPUs (AMD EPYC).", "r²SCAN DFPT permittivity and Born charges with their ground state (10 atoms, 3×3×3 k-mesh, further k-points of its own for the field's response): 21 s on 4 vCPUs (AMD EPYC).", "Together these used 5.9 vCPU-minutes."]}}